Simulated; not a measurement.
{"formula": "SrMn(SeO4)2", "space_group": "R-3", "property": "electronic permittivity and Born charges", "method": {"name": "HSE06 perturbation theory, with the ions held, on the structure from r²SCAN+U (U = 1.7 eV on Mn), in its magnetic order", "program": "dft", "known_error": "In our tests of HSE06 on 15 magnetic insulators, beside four in which it gave no value or didn't finish, the electronic permittivity was typically 6% from the measured one, and no crystal's mean error was much over 10%, except in two compounds of Eu, whose values were 20 and 51% too high."}, "notes": ["The indices and the reflectance, at normal incidence, hold well below the gap and above the vibrations, and the polarisability is by Clausius and Mossotti's relation. A single permittivity is a mean over directions, and the single index and the reflectance follow from the mean electronic permittivity. The principal indices are listed lowest first, and the birefringence is their spread.", "Tensors have x along a and y in the plane of a and b, and a Born tensor is that of the atom at its site's listed position, with a row for each direction of the field. An element's sites are numbered in the structure's order.", "The structure's stability wasn't tested in HSE06.", "The remaining notes are on the crystal's structure and ground state.", "In our tests on oxides of divalent Mn or Ni, the gap in r²SCAN with a U was mostly too narrow, by up to 1.8 eV.", "r²SCAN+U can choose the wrong magnetic order, or give one to a crystal that really has none."], "caution": "The crystal's structure or ground state is in some doubt; see the notes after the results.", "structure": {"cell": {"a": 5.021, "c": 21.846}, "sites": [["Sr", "3a", 0, 0, 0], ["Mn", "3b", 0, 0, 0.5], ["Se", "6c", 0, 0, 0.2483], ["O", "6c", 0, 0, 0.3237], ["O", "18f", 0.009, 0.3188, 0.7735]], "relaxed_in": "r²SCAN+U (U = 1.7 eV on Mn)", "starting_structure": "a calculated one from the Alexandria database"}, "values": {"electronic_permittivity": 3.03, "refractive_index": 1.74, "principal_refractive_indices": [1.716, 1.753, 1.753], "birefringence": 0.037, "reflectance_below_the_gap": 0.073, "electronic_polarisability_Å3_per_formula_unit": 15.3, "electronic_permittivity_tensor": [[3.07, 0, 0], [0, 3.07, 0], [0, 0, 2.94]], "born_charges_e": [{"site": "Sr", "mean": 2.56, "tensor": [[2.64, -0.09, 0], [0.09, 2.64, 0], [0, 0, 2.39]]}, {"site": "Mn", "mean": 2.65, "tensor": [[2.61, 0.45, 0], [-0.45, 2.61, 0], [0, 0, 2.74]]}, {"site": "Se", "mean": 3.35, "tensor": [[3.4, -0.24, 0], [0.24, 3.4, 0], [0, 0, 3.23]]}, {"site": "O1", "mean": -1.42, "tensor": [[-1.25, 0.04, 0], [-0.04, -1.25, 0], [0, 0, -1.77]]}, {"site": "O2", "mean": -1.51, "tensor": [[-1.53, 0.39, 0.38], [0.37, -1.66, -0.19], [0.37, -0.17, -1.34]]}]}, "ground_state": {"method": "r²SCAN+U", "program": "dft", "energy_above_hull_meV_per_atom": 81, "magnetic_order": "ferromagnetic", "kind_of_order_is_decided_in_this_method": false}, "notes_on_the_results": {"notes": ["The remaining notes are on the crystal's structure and ground state.", "The magnetic order is undecided, since the lowest states are too close to rank with confidence.", "The gap depends on the order: in r²SCAN+U and on the same k-points, another state, with opposed spins and no net moment, has a gap that is 0.12 eV wider."]}, "run_times": {"this_property": ["HSE06 single point (12 atoms, 25 k-points, spin-polarised): 13 s on 16 vCPUs (AMD EPYC).", "HSE06 DFPT permittivity and Born charges with their ground state (12 atoms, 25 k-points, further k-points of its own for the field's response, spin-polarised): 2.1 min on 16 vCPUs (AMD EPYC).", "Together these used 37 vCPU-minutes."]}}